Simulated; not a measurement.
{"formula": "Zr3Ga2", "space_group": "P4/mbm", "property": "electric field gradients and quadrupole couplings", "method": {"name": "r²SCAN", "program": "dft", "known_error": "In our tests on 74 crystals, none a known magnet or with a U, 83 quadrupole couplings lay typically 10% from the measured ones, but small ones can be far off, and in four salts with nearly degenerate d orbitals Fe's Mössbauer splittings were mostly 1.6 to 3 times too large."}, "notes": ["The gradients are for atoms at rest. Vzz is the tensor's principal value of largest size. A coupling is the size of eQVzz/h, for the isotope's tabulated quadrupole moment Q (Stone, IAEA, INDC(NDS)-0833, 2021). A site's number counts its element's sites in the structure's order.", "The gradients are those of the magnetic state, whose order, uneven filling of the orbitals or slight distortion can give a site a gradient or an asymmetry that the structure's symmetry forbids. Where it makes a site's atoms differ, the largest is given. An NQR line leaves out the hyperfine field of that order, which would split it.", "The remaining notes are on the crystal's structure and ground state.", "r²SCAN can give a metal moments that are too large, or that the real one lacks, and can choose the wrong order."], "caution": "Some of these results are doubtful; see the notes after them.", "structure": {"cell": {"a": 7.326, "c": 3.725}, "sites": [["Zr", "2a", 0, 0, 0], ["Zr", "4h", 0.1768, 0.6768, 0.5], ["Ga", "4g", 0.3779, 0.8779, 0]], "relaxed_in": "r²SCAN", "starting_structure": "a measured one from the Crystallography Open Database"}, "values": {"sites": {"Zr1": {"Vzz_1e21_V_per_m2": 6.28, "asymmetry": 0.0, "isotope": "91Zr", "quadrupole_coupling_size_MHz": 26.7, "highest_NQR_line_MHz": 8.02}, "Zr2": {"Vzz_1e21_V_per_m2": 4.19, "asymmetry": 0.3, "isotope": "91Zr", "quadrupole_coupling_size_MHz": 17.8, "highest_NQR_line_MHz": 5.26}, "Ga": {"Vzz_1e21_V_per_m2": -3.38, "asymmetry": 0.33, "Vzz_axis": "at right angles to c", "isotope": "69Ga", "quadrupole_coupling_size_MHz": 14.0, "highest_NQR_line_MHz": 7.12}}}, "ground_state": {"method": "r²SCAN", "program": "dft", "energy_above_hull_meV_per_atom": 0, "magnetic_order": "antiferromagnetic"}, "notes_on_the_results": {"notes": ["By Löwdin's projections, Ga's p orbital along the axis of Vzz holds 0.96 electrons, and the two across it 0.84 each on average. These counts move charge from anions to cations, so they compare only between sites with like neighbours, and to about 0.03 electron. So small an imbalance says little about the gradient.", "At Zr1 and Zr2, a coarser mesh of k-points may change the gradient by up to a quarter, or by 0.04 × 10²¹ V/m² where it is small."]}, "run_times": {"this_property": ["r²SCAN single point with electric field gradients, 2 runs (20 atoms, spin-polarised): 45 s (250 k-points) and 57 s (432 k-points) on 16 vCPUs.", "r²SCAN single point (20 atoms, 250 k-points, spin-polarised): 40 s on 16 vCPUs (AMD EPYC).", "Together these used 38 vCPU-minutes."]}}